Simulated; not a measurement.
{"material": "monolayer PtSe₂ on Cu₃Au(111)", "family": "contacts to monolayer semiconductors", "design": {"channel": "PtSe2", "contact": "Cu3Au", "face": null}, "system": "monolayer PtSe₂ on Cu₃Au(111)", "channel": "PtSe₂", "contact": "Cu₃Au", "contact_structure": "L1₂", "contact_face": "(111)", "method": "One unstrained sheet on a slab of the contact, relaxed in r²SCAN+rVV10 by our DFT code, with 0.1 eV of Gaussian smearing, from a structure that the learned potential PET-MAD had chosen and relaxed. The free sheet's HSE06 band edges, with spin–orbit shifts from r²SCAN in VASP, are placed by the electrostatic potential at the sheet's innermost atoms. The values are the cells' weighted mean.", "check_against_measurements": {"summary": "Against published spectra of 18 monolayers on clean conductors (such as those of Bruix et al.), hole barriers were 0.20 eV off (root mean square, and 0.64 at worst), and the change from one channel to another 0.13 eV off, while three monolayer transistors' electron barriers (Xing et al. and Liu et al.) were 0.16 to 0.63 eV under the calculated ones. The change from one contact to another is much less sure: in those spectra it was 0.23 eV off, no better than predicting no change (0.20), and in devices, mostly of thicker flakes that were calculated as one sheet, it was 0.34 eV off against 0.42, a gain that rests on one laboratory's series, with only 5 of 14 large calculated changes measured at half their size or more. One more measured contact gave no result, as its relaxation didn't settle. A later comparison, with one spectrum each of MoSSe, WSSe, PtTe₂, phosphorene, arsenene and PbI₂ (such as that of Sakano et al.), was worse: their hole barriers were 0.38 eV off (0.73 for phosphorene), and a change of channel 0.41 eV, against 0.73 for predicting none. Beyond those, only the dichalcogenides of Mo and W, PtSe₂, InSe and GaSe were compared. The other properties, the metallic compounds and most of the other contacts weren't.", "properties": {"electron barrier": {"bar": "missed, with an error of 0.23 eV in a change of contact in spectra, against 0.20 for predicting no change, though it met the bar in devices and, over all the spectra, for a change of channel", "least_change_taken_as_resolved": "0.45 eV"}, "hole barrier": {"bar": "missed, with an error of 0.23 eV in a change of contact in spectra, against 0.20 for predicting no change, though it met the bar in devices and, over all the spectra, for a change of channel", "least_change_taken_as_resolved": "0.45 eV"}}, "failed": {"a barrier's change between two contacts, against spectra": "an error in a change of 0.23 eV, against a bar of 0.40 and 0.20 for predicting no change, though it beat that against devices"}}, "limits": "This is an ideal, clean and static contact to an undoped sheet, unlike a metal that is evaporated straight onto one. The free sheet's edges are moved rigidly, which leaves out the contact's screening of the gap and the mixing of their states. Barriers read from transistors can be far lower. Only pure Fe, Co and Ni have spin, and no charge density wave is looked for, though a contact's free top layer can relax into one. The sheet can shift one thin slab's work function by up to about 0.3 eV.", "caution": "Some of these results are doubtful; see the notes after them.", "definitions": "The electron barrier is the sheet's conduction edge less the Fermi level, and the hole barrier the Fermi level less its valence edge. The spacing is between the two facing planes of atoms. The work of separation parts the two without letting either relax.", "free_sheet": {"structure": "1T", "lattice_A": [3.684, 3.684], "ionisation_energy_eV": 5.874, "electron_affinity_eV": 4.133}, "values": {"electron_barrier_eV": 0.837, "hole_barrier_eV": 0.904, "work_function_of_slab_underside_eV": 5.199, "vacuum_level_change_on_adding_sheet_eV": -0.361, "rigid_work_of_separation_J_per_m2": 0.926, "spacing_between_outer_planes_A": 2.488}, "cells": [{"contact_thickness": "5 planes", "contact_strains": [-0.0448, -0.0448], "area_A2": 152.83, "weight": 0.5, "values": {"electron_barrier_eV": 0.839, "hole_barrier_eV": 0.902, "work_function_of_slab_underside_eV": 5.203, "vacuum_level_change_on_adding_sheet_eV": -0.362, "rigid_work_of_separation_J_per_m2": 0.917, "spacing_between_outer_planes_A": 2.488}, "largest_force_eV_per_A": 0.019, "structure_from_learned_potential": {"cell_A": [[-3.684, 12.763, 0.0], [-9.211, -9.572, 0.0], [0.0, 0.0, 28.371]], "symbols": ["Pt", "Se", "Se", "Pt", "Se", "Se", "Pt", "Se", "Se", "Pt", "Se", "Se", "Pt", "Se", "Se", "Pt", "Se", "Se", "Pt", "Se", "Se", "Pt", "Se", "Se", "Pt", "Se", "Se", "Pt", "Se", "Se", "Pt", "Se", "Se", "Pt", "Se", "Se", "Pt", "Se", "Se", "Au", "Au", "Au", "Au", "Au", "Au", "Au", "Cu", "Cu", "Cu", "Cu", "Cu", "Cu", "Cu", "Cu", "Cu", "Cu", "Cu", "Cu", "Cu", "Cu", "Cu", "Cu", "Cu", "Cu", "Cu", "Cu", "Cu", "Au", "Au", "Au", "Au", "Au", "Au", "Au", "Cu", "Cu", "Cu", "Cu", "Cu", "Cu", "Cu", "Cu", "Cu", "Cu", "Cu", "Cu", "Cu", "Cu", "Cu", "Cu", "Cu", "Cu", "Cu", "Cu", "Cu", "Au", "Au", "Au", "Au", "Au", "Au", "Au", "Cu", "Cu", "Cu", "Cu", "Cu", "Cu", "Cu", "Cu", "Cu", "Cu", "Cu", "Cu", "Cu", "Cu", "Cu", "Cu", "Cu", "Cu", "Cu", "Cu", "Cu", "Au", "Au", "Au", "Au", "Au", "Au", "Au", "Cu", "Cu", "Cu", "Cu", "Cu", "Cu", "Cu", "Cu", "Cu", "Cu", "Cu", "Cu", "Cu", "Cu", "Cu", "Cu", "Cu", "Cu", "Cu", "Cu", "Cu", "Au", "Au", "Au", "Au", "Au", "Au", "Au", "Cu", "Cu", "Cu", "Cu", "Cu", "Cu", "Cu", "Cu", "Cu", "Cu", "Cu", "Cu", "Cu", "Cu", "Cu", "Cu", "Cu", "Cu", "Cu", "Cu", "Cu"], "positions_A": [[-13.173, -2.214, 20.038], [-13.133, -0.068, 21.371], [-11.399, -1.157, 18.618], [-15.007, 0.986, 20.039], [-15.024, 3.146, 21.32], [-13.191, 2.009, 18.648], [-16.849, 4.17, 19.925], [-16.864, 6.298, 21.263], [-14.988, 5.227, 18.582], [-11.323, 0.97, 19.955], [-11.293, 3.109, 21.279], [-9.498, 2.018, 18.553], [-13.168, 4.169, 19.96], [-13.173, 6.315, 21.266], [-11.35, 5.244, 18.582], [-15.01, 7.369, 19.921], [-14.974, 9.472, 21.298], [-13.17, 8.413, 18.542], [-9.482, 4.175, 19.904], [-9.515, 6.271, 21.293], [-7.627, 5.306, 18.588], [-11.323, 7.368, 19.928], [-11.339, 9.5, 21.272], [-9.435, 8.442, 18.619], [-13.174, 10.552, 19.916], [-13.157, 12.666, 21.279], [-11.306, 11.623, 18.591], [-5.812, 4.182, 19.93], [-5.814, 6.254, 21.355], [-3.986, 5.296, 18.612], [-7.647, 7.367, 20.024], [-7.67, 9.509, 21.367], [-5.8, 8.429, 18.754], [-9.472, 10.564, 19.964], [-9.478, 12.707, 21.287], [-7.602, 11.581, 18.626], [-11.326, 13.748, 19.936], [-11.342, 15.881, 21.265], [-9.492, 14.81, 18.557], [0.0, 0.008, 16.067], [-2.89, 4.102, 16.052], [-5.012, -0.451, 16.077], [-7.107, -5.02, 16.052], [-5.785, 8.213, 16.126], [-7.889, 3.64, 16.07], [-9.986, -0.9, 16.07], [-10.395, 3.435, 16.049], [-9.606, -5.215, 16.136], [-2.507, -0.21, 16.032], [-8.3, 8.011, 16.08], [-3.271, 8.442, 16.123], [-5.394, 3.904, 16.019], [-7.502, -0.687, 16.165], [-11.472, 1.128, 16.008], [-1.468, 2.044, 16.157], [-3.565, -2.498, 16.074], [-9.352, 5.685, 16.039], [-4.356, 6.134, 16.14], [-6.434, 1.604, 16.156], [-8.571, -2.979, 16.053], [-8.952, 1.379, 16.147], [-8.137, -7.304, 16.158], [-4.708, 10.485, 16.073], [-6.853, 5.924, 16.137], [-1.823, 6.381, 16.026], [-3.925, 1.817, 16.038], [-6.034, -2.75, 16.035], [-10.264, 1.975, 13.839], [-9.474, -6.686, 13.839], [-2.369, -1.671, 13.839], [-8.158, 6.534, 13.839], [-3.158, 6.989, 13.839], [-5.264, 2.431, 13.839], [-7.369, -2.127, 13.839], [-7.764, 2.203, 13.859], [-6.974, -6.458, 13.859], [-3.553, 11.32, 13.859], [-5.658, 6.762, 13.859], [-9.869, -2.355, 13.859], [-2.763, 2.659, 13.859], [-4.869, -1.899, 13.859], [-8.816, -0.076, 13.859], [-11.711, 4.027, 13.859], [-4.606, 9.041, 13.859], [-6.711, 4.482, 13.859], [-1.711, 4.938, 13.859], [-3.816, 0.38, 13.859], [-5.921, -4.178, 13.859], [-6.316, 0.152, 13.859], [-9.211, 4.254, 13.859], [-11.316, -0.304, 13.859], [-4.211, 4.71, 13.859], [-8.422, -4.406, 13.859], [-1.316, 0.608, 13.859], [-7.106, 8.813, 13.859], [-7.632, 0.76, 11.626], [-10.527, 4.862, 11.626], [-3.421, 9.876, 11.626], [-5.527, 5.318, 11.626], [-9.738, -3.799, 11.626], [-2.632, 1.216, 11.626], [-4.737, -3.343, 11.626], [-5.132, 0.988, 11.62], [-8.027, 5.09, 11.62], [-10.132, 0.532, 11.62], [-3.026, 5.546, 11.62], [-7.237, -3.571, 11.62], [-9.343, -8.129, 11.62], [-5.921, 9.648, 11.62], [-6.185, -1.292, 11.62], [-9.08, 2.811, 11.62], [-11.185, -1.747, 11.62], [-4.079, 3.267, 11.62], [-8.29, -5.85, 11.62], [-1.184, -0.836, 11.62], [-6.974, 7.369, 11.62], [-3.684, -1.064, 11.62], [-6.579, 3.039, 11.62], [-8.685, -1.519, 11.62], [-1.579, 3.495, 11.62], [-5.79, -5.622, 11.62], [-11.58, 2.583, 11.62], [-4.474, 7.597, 11.62], [-5.0, -0.456, 9.417], [-7.895, 3.647, 9.417], [-10.001, -0.912, 9.417], [-2.895, 4.102, 9.417], [-7.106, -5.014, 9.417], [0.0, 0.0, 9.417], [-5.79, 8.205, 9.417], [-2.5, -0.228, 9.364], [-5.395, 3.875, 9.364], [-7.5, -0.684, 9.364], [-9.606, -5.242, 9.364], [-8.29, 7.977, 9.364], [-10.395, 3.419, 9.364], [-3.29, 8.433, 9.364], [-3.553, -2.507, 9.364], [-6.448, 1.595, 9.364], [-8.553, -2.963, 9.364], [-1.448, 2.051, 9.364], [-9.343, 5.698, 9.364], [-11.448, 1.14, 9.364], [-4.342, 6.154, 9.364], [-4.737, 10.484, 9.364], [-3.948, 1.823, 9.364], [-6.053, -2.735, 9.364], [-8.158, -7.293, 9.364], [-6.842, 5.926, 9.364], [-8.948, 1.368, 9.364], [-1.842, 6.382, 9.364], [-2.369, -1.671, 7.0], [-5.264, 2.431, 7.0], [-7.369, -2.127, 7.0], [-9.474, -6.686, 7.0], [-8.158, 6.534, 7.0], [-10.264, 1.975, 7.0], [-3.158, 6.989, 7.0], [-3.553, 11.32, 7.188], [-2.763, 2.659, 7.188], [-4.869, -1.899, 7.188], [-6.974, -6.458, 7.188], [-5.658, 6.762, 7.188], [-7.764, 2.203, 7.188], [-9.869, -2.355, 7.188], [-4.606, 9.041, 7.188], [-3.816, 0.38, 7.188], [-5.921, -4.178, 7.188], [-11.711, 4.027, 7.188], [-6.711, 4.482, 7.188], [-8.816, -0.076, 7.188], [-1.711, 4.938, 7.188], [-11.316, -0.304, 7.188], [-1.316, 0.608, 7.188], [-7.106, 8.813, 7.188], [-9.211, 4.254, 7.188], [-4.211, 4.71, 7.188], [-6.316, 0.152, 7.188], [-8.422, -4.406, 7.188]]}, "structure_after_dft": {"cell_A": [[-3.684, 12.763, 0.0], [-9.211, -9.572, 0.0], [0.0, 0.0, 28.371]], "symbols": ["Pt", "Se", "Se", "Pt", "Se", "Se", "Pt", "Se", "Se", "Pt", "Se", "Se", "Pt", "Se", "Se", "Pt", "Se", "Se", "Pt", "Se", "Se", "Pt", "Se", "Se", "Pt", "Se", "Se", "Pt", "Se", "Se", "Pt", "Se", "Se", "Pt", "Se", "Se", "Pt", "Se", "Se", "Au", "Au", "Au", "Au", "Au", "Au", "Au", "Cu", "Cu", "Cu", "Cu", "Cu", "Cu", "Cu", "Cu", "Cu", "Cu", "Cu", "Cu", "Cu", "Cu", "Cu", "Cu", "Cu", "Cu", "Cu", "Cu", "Cu", "Au", "Au", "Au", "Au", "Au", "Au", "Au", "Cu", "Cu", "Cu", "Cu", "Cu", "Cu", "Cu", "Cu", "Cu", "Cu", "Cu", "Cu", "Cu", "Cu", "Cu", "Cu", "Cu", "Cu", "Cu", "Cu", "Cu", "Au", "Au", "Au", "Au", "Au", "Au", "Au", "Cu", "Cu", "Cu", "Cu", "Cu", "Cu", "Cu", "Cu", "Cu", "Cu", "Cu", "Cu", "Cu", "Cu", "Cu", "Cu", "Cu", "Cu", "Cu", "Cu", "Cu", "Au", "Au", "Au", "Au", "Au", "Au", "Au", "Cu", "Cu", "Cu", "Cu", "Cu", "Cu", "Cu", "Cu", "Cu", "Cu", "Cu", "Cu", "Cu", "Cu", "Cu", "Cu", "Cu", "Cu", "Cu", "Cu", "Cu", "Au", "Au", "Au", "Au", "Au", "Au", "Au", "Cu", "Cu", "Cu", "Cu", "Cu", "Cu", "Cu", "Cu", "Cu", "Cu", "Cu", "Cu", "Cu", "Cu", "Cu", "Cu", "Cu", "Cu", "Cu", "Cu", "Cu"], "positions_A": [[-13.174, -2.202, 20.022], [-13.125, -0.052, 21.343], [-11.396, -1.146, 18.574], [-15.017, 1.003, 20.037], [-15.042, 3.169, 21.289], [-13.204, 2.036, 18.633], [-16.859, 4.181, 19.874], [-16.882, 6.309, 21.193], [-14.986, 5.238, 18.557], [-11.329, 0.981, 19.903], [-11.285, 3.106, 21.223], [-9.511, 2.028, 18.49], [-13.176, 4.18, 19.942], [-13.175, 6.333, 21.217], [-11.365, 5.248, 18.557], [-15.016, 7.382, 19.885], [-14.971, 9.48, 21.251], [-13.174, 8.421, 18.505], [-9.488, 4.178, 19.847], [-9.526, 6.267, 21.238], [-7.634, 5.312, 18.531], [-11.33, 7.376, 19.889], [-11.34, 9.518, 21.205], [-9.44, 8.435, 18.578], [-13.179, 10.564, 19.867], [-13.156, 12.685, 21.197], [-11.309, 11.62, 18.537], [-5.819, 4.194, 19.865], [-5.827, 6.25, 21.312], [-3.981, 5.312, 18.575], [-7.655, 7.368, 20.001], [-7.686, 9.522, 21.334], [-5.803, 8.445, 18.766], [-9.476, 10.572, 19.908], [-9.492, 12.715, 21.204], [-7.607, 11.596, 18.583], [-11.329, 13.757, 19.848], [-11.34, 15.882, 21.175], [-9.484, 14.826, 18.491], [-0.001, -0.01, 16.091], [-2.899, 4.099, 16.062], [-5.004, -0.455, 16.082], [-7.102, -5.02, 16.063], [-5.787, 8.206, 16.134], [-7.895, 3.639, 16.063], [-9.991, -0.911, 16.076], [-10.401, 3.426, 16.055], [-9.605, -5.228, 16.122], [-2.503, -0.205, 16.023], [-8.297, 8.011, 16.083], [-3.276, 8.436, 16.117], [-5.399, 3.892, 16.019], [-7.499, -0.682, 16.137], [-11.464, 1.122, 15.999], [-1.463, 2.042, 16.144], [-3.563, -2.508, 16.066], [-9.36, 5.681, 16.027], [-4.36, 6.133, 16.136], [-6.444, 1.595, 16.128], [-8.566, -2.984, 16.048], [-8.946, 1.366, 16.126], [-8.142, -7.309, 16.142], [-4.707, 10.469, 16.055], [-6.849, 5.922, 16.128], [-1.817, 6.367, 16.015], [-3.93, 1.819, 16.04], [-6.039, -2.747, 16.028], [-10.264, 1.975, 13.85], [-9.474, -6.686, 13.85], [-2.369, -1.671, 13.85], [-8.158, 6.534, 13.85], [-3.158, 6.989, 13.85], [-5.264, 2.431, 13.85], [-7.369, -2.127, 13.85], [-7.764, 2.203, 13.855], [-6.974, -6.458, 13.855], [-3.553, 11.32, 13.855], [-5.658, 6.762, 13.855], [-9.869, -2.355, 13.855], [-2.763, 2.659, 13.855], [-4.869, -1.899, 13.855], [-8.816, -0.076, 13.855], [-11.711, 4.027, 13.855], [-4.606, 9.041, 13.855], [-6.711, 4.482, 13.855], [-1.711, 4.938, 13.855], [-3.816, 0.38, 13.855], [-5.921, -4.178, 13.855], [-6.316, 0.152, 13.855], [-9.211, 4.254, 13.855], [-11.316, -0.304, 13.855], [-4.211, 4.71, 13.855], [-8.422, -4.406, 13.855], [-1.316, 0.608, 13.855], [-7.106, 8.813, 13.855], [-7.632, 0.76, 11.624], [-10.527, 4.862, 11.624], [-3.421, 9.876, 11.624], [-5.527, 5.318, 11.624], [-9.738, -3.799, 11.624], [-2.632, 1.216, 11.624], [-4.737, -3.343, 11.624], [-5.132, 0.988, 11.634], [-8.027, 5.09, 11.634], [-10.132, 0.532, 11.634], [-3.026, 5.546, 11.634], [-7.237, -3.571, 11.634], [-9.343, -8.129, 11.634], [-5.921, 9.648, 11.634], [-6.185, -1.292, 11.634], [-9.08, 2.811, 11.634], [-11.185, -1.747, 11.634], [-4.079, 3.267, 11.634], [-8.29, -5.85, 11.634], [-1.184, -0.836, 11.634], [-6.974, 7.369, 11.634], [-3.684, -1.064, 11.634], [-6.579, 3.039, 11.634], [-8.685, -1.519, 11.634], [-1.579, 3.495, 11.634], [-5.79, -5.622, 11.634], [-11.58, 2.583, 11.634], [-4.474, 7.597, 11.634], [-5.0, -0.456, 9.443], [-7.895, 3.647, 9.443], [-10.001, -0.912, 9.443], [-2.895, 4.102, 9.443], [-7.106, -5.014, 9.443], [0.0, 0.0, 9.443], [-5.79, 8.205, 9.443], [-2.5, -0.228, 9.386], [-5.395, 3.875, 9.386], [-7.5, -0.684, 9.386], [-9.606, -5.242, 9.386], [-8.29, 7.977, 9.386], [-10.395, 3.419, 9.386], [-3.29, 8.433, 9.386], [-3.553, -2.507, 9.386], [-6.448, 1.595, 9.386], [-8.553, -2.963, 9.386], [-1.448, 2.051, 9.386], [-9.343, 5.698, 9.386], [-11.448, 1.14, 9.386], [-4.342, 6.154, 9.386], [-4.737, 10.484, 9.386], [-3.948, 1.823, 9.386], [-6.053, -2.735, 9.386], [-8.158, -7.293, 9.386], [-6.842, 5.926, 9.386], [-8.948, 1.368, 9.386], [-1.842, 6.382, 9.386], [-2.369, -1.671, 7.066], [-5.264, 2.431, 7.066], [-7.369, -2.127, 7.066], [-9.474, -6.686, 7.066], [-8.158, 6.534, 7.066], [-10.264, 1.975, 7.066], [-3.158, 6.989, 7.066], [-3.553, 11.32, 7.208], [-2.763, 2.659, 7.208], [-4.869, -1.899, 7.208], [-6.974, -6.458, 7.208], [-5.658, 6.762, 7.208], [-7.764, 2.203, 7.208], [-9.869, -2.355, 7.208], [-4.606, 9.041, 7.208], [-3.816, 0.38, 7.208], [-5.921, -4.178, 7.208], [-11.711, 4.027, 7.208], [-6.711, 4.482, 7.208], [-8.816, -0.076, 7.208], [-1.711, 4.938, 7.208], [-11.316, -0.304, 7.208], [-1.316, 0.608, 7.208], [-7.106, 8.813, 7.208], [-9.211, 4.254, 7.208], [-4.211, 4.71, 7.208], [-6.316, 0.152, 7.208], [-8.422, -4.406, 7.208]]}}, {"contact_thickness": "6 planes", "contact_strains": [-0.0448, -0.0448], "area_A2": 152.83, "weight": 0.5, "values": {"electron_barrier_eV": 0.835, "hole_barrier_eV": 0.907, "work_function_of_slab_underside_eV": 5.195, "vacuum_level_change_on_adding_sheet_eV": -0.36, "rigid_work_of_separation_J_per_m2": 0.935, "spacing_between_outer_planes_A": 2.488}, "largest_force_eV_per_A": 0.037, "structure_from_learned_potential": {"cell_A": [[-3.684, 12.763, 0.0], [-9.211, -9.572, 0.0], [0.0, 0.0, 30.612]], "symbols": ["Pt", "Se", "Se", "Pt", "Se", "Se", "Pt", "Se", "Se", "Pt", "Se", "Se", "Pt", "Se", "Se", "Pt", "Se", "Se", "Pt", "Se", "Se", "Pt", "Se", "Se", "Pt", "Se", "Se", "Pt", "Se", "Se", "Pt", "Se", "Se", "Pt", "Se", "Se", "Pt", "Se", "Se", "Au", "Au", "Au", "Au", "Au", "Au", "Au", "Cu", "Cu", "Cu", "Cu", "Cu", "Cu", "Cu", "Cu", "Cu", "Cu", "Cu", "Cu", "Cu", "Cu", "Cu", "Cu", "Cu", "Cu", "Cu", "Cu", "Cu", "Au", "Au", "Au", "Au", "Au", "Au", "Au", "Cu", "Cu", "Cu", "Cu", "Cu", "Cu", "Cu", "Cu", "Cu", "Cu", "Cu", "Cu", "Cu", "Cu", "Cu", "Cu", "Cu", "Cu", "Cu", "Cu", "Cu", "Au", "Au", "Au", "Au", "Au", "Au", "Au", "Cu", "Cu", "Cu", "Cu", "Cu", "Cu", "Cu", "Cu", "Cu", "Cu", "Cu", "Cu", "Cu", "Cu", "Cu", "Cu", "Cu", "Cu", "Cu", "Cu", "Cu", "Au", "Au", "Au", "Au", "Au", "Au", "Au", "Cu", "Cu", "Cu", "Cu", "Cu", "Cu", "Cu", "Cu", "Cu", "Cu", "Cu", "Cu", "Cu", "Cu", "Cu", "Cu", "Cu", "Cu", "Cu", "Cu", "Cu", "Au", "Au", "Au", "Au", "Au", "Au", "Au", "Cu", "Cu", "Cu", "Cu", "Cu", "Cu", "Cu", "Cu", "Cu", "Cu", "Cu", "Cu", "Cu", "Cu", "Cu", "Cu", "Cu", "Cu", "Cu", "Cu", "Cu", "Au", "Au", "Au", "Au", "Au", "Au", "Au", "Cu", "Cu", "Cu", "Cu", "Cu", "Cu", "Cu", "Cu", "Cu", "Cu", "Cu", "Cu", "Cu", "Cu", "Cu", "Cu", "Cu", "Cu", "Cu", "Cu", "Cu"], "positions_A": [[-13.175, -2.222, 22.279], [-13.127, -0.071, 23.612], [-11.406, -1.164, 20.852], [-15.007, 0.977, 22.279], [-15.027, 3.143, 23.555], [-13.191, 1.999, 20.885], [-16.85, 4.163, 22.155], [-16.865, 6.29, 23.492], [-14.986, 5.218, 20.82], [-11.321, 0.962, 22.187], [-11.287, 3.102, 23.511], [-9.499, 2.009, 20.784], [-13.167, 4.161, 22.197], [-13.174, 6.311, 23.495], [-11.351, 5.239, 20.823], [-15.012, 7.362, 22.153], [-14.968, 9.462, 23.532], [-13.172, 8.405, 20.772], [-9.482, 4.168, 22.132], [-9.519, 6.26, 23.526], [-7.625, 5.306, 20.819], [-11.323, 7.362, 22.16], [-11.341, 9.494, 23.502], [-9.43, 8.437, 20.852], [-13.175, 10.546, 22.145], [-13.156, 12.657, 23.51], [-11.306, 11.616, 20.832], [-5.814, 4.173, 22.161], [-5.816, 6.238, 23.595], [-3.989, 5.294, 20.848], [-7.647, 7.36, 22.264], [-7.675, 9.506, 23.608], [-5.801, 8.422, 21.005], [-9.474, 10.56, 22.198], [-9.476, 12.703, 23.518], [-7.599, 11.572, 20.858], [-11.326, 13.742, 22.17], [-11.343, 15.875, 23.494], [-9.494, 14.804, 20.791], [-0.001, 0.008, 18.306], [-2.888, 4.101, 18.288], [-5.013, -0.453, 18.318], [-7.107, -5.023, 18.289], [-5.784, 8.209, 18.371], [-7.887, 3.637, 18.312], [-9.985, -0.898, 18.311], [-10.396, 3.434, 18.292], [-9.606, -5.217, 18.39], [-2.507, -0.212, 18.27], [-8.298, 8.012, 18.325], [-3.27, 8.439, 18.371], [-5.392, 3.902, 18.258], [-7.501, -0.69, 18.421], [-11.473, 1.128, 18.243], [-1.466, 2.043, 18.412], [-3.564, -2.498, 18.316], [-9.351, 5.683, 18.28], [-4.358, 6.133, 18.392], [-6.432, 1.604, 18.412], [-8.571, -2.98, 18.295], [-8.954, 1.379, 18.402], [-8.137, -7.306, 18.413], [-4.706, 10.485, 18.316], [-6.855, 5.926, 18.389], [-1.824, 6.382, 18.263], [-3.924, 1.815, 18.278], [-6.036, -2.752, 18.275], [-10.264, 1.975, 16.084], [-9.474, -6.686, 16.084], [-2.369, -1.671, 16.084], [-8.158, 6.534, 16.084], [-3.158, 6.989, 16.084], [-5.264, 2.431, 16.084], [-7.369, -2.127, 16.084], [-7.764, 2.203, 16.11], [-6.974, -6.458, 16.11], [-3.553, 11.32, 16.11], [-5.658, 6.762, 16.11], [-9.869, -2.355, 16.11], [-2.763, 2.659, 16.11], [-4.869, -1.899, 16.11], [-8.816, -0.076, 16.11], [-11.711, 4.027, 16.11], [-4.606, 9.041, 16.11], [-6.711, 4.482, 16.11], [-1.711, 4.938, 16.11], [-3.816, 0.38, 16.11], [-5.921, -4.178, 16.11], [-6.316, 0.152, 16.11], [-9.211, 4.254, 16.11], [-11.316, -0.304, 16.11], [-4.211, 4.71, 16.11], [-8.422, -4.406, 16.11], [-1.316, 0.608, 16.11], [-7.106, 8.813, 16.11], [-7.632, 0.76, 13.881], [-10.527, 4.862, 13.881], [-3.421, 9.876, 13.881], [-5.527, 5.318, 13.881], [-9.738, -3.799, 13.881], [-2.632, 1.216, 13.881], [-4.737, -3.343, 13.881], [-5.132, 0.988, 13.871], [-8.027, 5.09, 13.871], [-10.132, 0.532, 13.871], [-3.026, 5.546, 13.871], [-7.237, -3.571, 13.871], [-9.343, -8.129, 13.871], [-5.921, 9.648, 13.871], [-6.185, -1.292, 13.871], [-9.08, 2.811, 13.871], [-11.185, -1.747, 13.871], [-4.079, 3.267, 13.871], [-8.29, -5.85, 13.871], [-1.184, -0.836, 13.871], [-6.974, 7.369, 13.871], [-3.684, -1.064, 13.871], [-6.579, 3.039, 13.871], [-8.685, -1.519, 13.871], [-1.579, 3.495, 13.871], [-5.79, -5.622, 13.871], [-11.58, 2.583, 13.871], [-4.474, 7.597, 13.871], [-5.0, -0.456, 11.64], [-7.895, 3.647, 11.64], [-10.001, -0.912, 11.64], [-2.895, 4.102, 11.64], [-7.106, -5.014, 11.64], [0.0, 0.0, 11.64], [-5.79, 8.205, 11.64], [-2.5, -0.228, 11.644], [-5.395, 3.875, 11.644], [-7.5, -0.684, 11.644], [-9.606, -5.242, 11.644], [-8.29, 7.977, 11.644], [-10.395, 3.419, 11.644], [-3.29, 8.433, 11.644], [-3.553, -2.507, 11.644], [-6.448, 1.595, 11.644], [-8.553, -2.963, 11.644], [-1.448, 2.051, 11.644], [-9.343, 5.698, 11.644], [-11.448, 1.14, 11.644], [-4.342, 6.154, 11.644], [-4.737, 10.484, 11.644], [-3.948, 1.823, 11.644], [-6.053, -2.735, 11.644], [-8.158, -7.293, 11.644], [-6.842, 5.926, 11.644], [-8.948, 1.368, 11.644], [-1.842, 6.382, 11.644], [-2.369, -1.671, 9.442], [-5.264, 2.431, 9.442], [-7.369, -2.127, 9.442], [-9.474, -6.686, 9.442], [-8.158, 6.534, 9.442], [-10.264, 1.975, 9.442], [-3.158, 6.989, 9.442], [-3.553, 11.32, 9.378], [-2.763, 2.659, 9.378], [-4.869, -1.899, 9.378], [-6.974, -6.458, 9.378], [-5.658, 6.762, 9.378], [-7.764, 2.203, 9.378], [-9.869, -2.355, 9.378], [-4.606, 9.041, 9.378], [-3.816, 0.38, 9.378], [-5.921, -4.178, 9.378], [-11.711, 4.027, 9.378], [-6.711, 4.482, 9.378], [-8.816, -0.076, 9.378], [-1.711, 4.938, 9.378], [-11.316, -0.304, 9.378], [-1.316, 0.608, 9.378], [-7.106, 8.813, 9.378], [-9.211, 4.254, 9.378], [-4.211, 4.71, 9.378], [-6.316, 0.152, 9.378], [-8.422, -4.406, 9.378], [-3.421, 9.876, 7.0], [-2.632, 1.216, 7.0], [-4.737, -3.343, 7.0], [-10.527, 4.862, 7.0], [-5.527, 5.318, 7.0], [-7.632, 0.76, 7.0], [-9.738, -3.799, 7.0], [-10.132, 0.532, 7.214], [-9.343, -8.129, 7.214], [-5.921, 9.648, 7.214], [-8.027, 5.09, 7.214], [-3.026, 5.546, 7.214], [-5.132, 0.988, 7.214], [-7.237, -3.571, 7.214], [-11.185, -1.747, 7.214], [-1.184, -0.836, 7.214], [-6.974, 7.369, 7.214], [-9.08, 2.811, 7.214], [-4.079, 3.267, 7.214], [-6.185, -1.292, 7.214], [-8.29, -5.85, 7.214], [-8.685, -1.519, 7.214], [-11.58, 2.583, 7.214], [-4.474, 7.597, 7.214], [-6.579, 3.039, 7.214], [-1.579, 3.495, 7.214], [-3.684, -1.064, 7.214], [-5.79, -5.622, 7.214]]}, "structure_after_dft": {"cell_A": [[-3.684, 12.763, 0.0], [-9.211, -9.572, 0.0], [0.0, 0.0, 30.612]], "symbols": ["Pt", "Se", "Se", "Pt", "Se", "Se", "Pt", "Se", "Se", "Pt", "Se", "Se", "Pt", "Se", "Se", "Pt", "Se", "Se", "Pt", "Se", "Se", "Pt", "Se", "Se", "Pt", "Se", "Se", "Pt", "Se", "Se", "Pt", "Se", "Se", "Pt", "Se", "Se", "Pt", "Se", "Se", "Au", "Au", "Au", "Au", "Au", "Au", "Au", "Cu", "Cu", "Cu", "Cu", "Cu", "Cu", "Cu", "Cu", "Cu", "Cu", "Cu", "Cu", "Cu", "Cu", "Cu", "Cu", "Cu", "Cu", "Cu", "Cu", "Cu", "Au", "Au", "Au", "Au", "Au", "Au", "Au", "Cu", "Cu", "Cu", "Cu", "Cu", "Cu", "Cu", "Cu", "Cu", "Cu", "Cu", "Cu", "Cu", "Cu", "Cu", "Cu", "Cu", "Cu", "Cu", "Cu", "Cu", "Au", "Au", "Au", "Au", "Au", "Au", "Au", "Cu", "Cu", "Cu", "Cu", "Cu", "Cu", "Cu", "Cu", "Cu", "Cu", "Cu", "Cu", "Cu", "Cu", "Cu", "Cu", "Cu", "Cu", "Cu", "Cu", "Cu", "Au", "Au", "Au", "Au", "Au", "Au", "Au", "Cu", "Cu", "Cu", "Cu", "Cu", "Cu", "Cu", "Cu", "Cu", "Cu", "Cu", "Cu", "Cu", "Cu", "Cu", "Cu", "Cu", "Cu", "Cu", "Cu", "Cu", "Au", "Au", "Au", "Au", "Au", "Au", "Au", "Cu", "Cu", "Cu", "Cu", "Cu", "Cu", "Cu", "Cu", "Cu", "Cu", "Cu", "Cu", "Cu", "Cu", "Cu", "Cu", "Cu", "Cu", "Cu", "Cu", "Cu", "Au", "Au", "Au", "Au", "Au", "Au", "Au", "Cu", "Cu", "Cu", "Cu", "Cu", "Cu", "Cu", "Cu", "Cu", "Cu", "Cu", "Cu", "Cu", "Cu", "Cu", "Cu", "Cu", "Cu", "Cu", "Cu", "Cu"], "positions_A": [[-13.168, -2.212, 22.265], [-13.123, -0.059, 23.58], [-11.39, -1.157, 20.817], [-15.015, 0.991, 22.27], [-15.042, 3.155, 23.529], [-13.203, 2.028, 20.87], [-16.854, 4.171, 22.114], [-16.88, 6.298, 23.438], [-14.98, 5.233, 20.806], [-11.327, 0.974, 22.142], [-11.285, 3.096, 23.469], [-9.509, 2.024, 20.734], [-13.174, 4.17, 22.188], [-13.173, 6.321, 23.472], [-11.365, 5.243, 20.81], [-15.012, 7.372, 22.138], [-14.968, 9.474, 23.502], [-13.171, 8.409, 20.764], [-9.487, 4.171, 22.095], [-9.52, 6.259, 23.49], [-7.636, 5.299, 20.776], [-11.327, 7.367, 22.144], [-11.334, 9.512, 23.456], [-9.442, 8.42, 20.826], [-13.176, 10.555, 22.115], [-13.154, 12.68, 23.439], [-11.308, 11.608, 20.779], [-5.814, 4.185, 22.106], [-5.82, 6.241, 23.554], [-3.971, 5.3, 20.82], [-7.652, 7.357, 22.245], [-7.681, 9.512, 23.572], [-5.8, 8.428, 21.004], [-9.474, 10.56, 22.148], [-9.488, 12.704, 23.442], [-7.605, 11.584, 20.818], [-11.325, 13.749, 22.089], [-11.335, 15.874, 23.417], [-9.48, 14.819, 20.733], [-0.001, -0.01, 18.342], [-2.901, 4.1, 18.314], [-5.005, -0.455, 18.33], [-7.101, -5.019, 18.316], [-5.787, 8.209, 18.387], [-7.896, 3.64, 18.312], [-9.994, -0.911, 18.326], [-10.401, 3.426, 18.298], [-9.605, -5.227, 18.37], [-2.503, -0.208, 18.268], [-8.296, 8.012, 18.323], [-3.278, 8.436, 18.356], [-5.4, 3.894, 18.259], [-7.5, -0.684, 18.38], [-11.466, 1.121, 18.24], [-1.464, 2.043, 18.391], [-3.563, -2.507, 18.309], [-9.357, 5.684, 18.273], [-4.362, 6.134, 18.376], [-6.444, 1.596, 18.37], [-8.567, -2.983, 18.291], [-8.949, 1.366, 18.368], [-8.141, -7.308, 18.391], [-4.707, 10.47, 18.297], [-6.848, 5.924, 18.366], [-1.822, 6.369, 18.262], [-3.93, 1.819, 18.282], [-6.038, -2.747, 18.266], [-10.264, 1.975, 16.089], [-9.474, -6.686, 16.089], [-2.369, -1.671, 16.089], [-8.158, 6.534, 16.089], [-3.158, 6.989, 16.089], [-5.264, 2.431, 16.089], [-7.369, -2.127, 16.089], [-7.764, 2.203, 16.106], [-6.974, -6.458, 16.106], [-3.553, 11.32, 16.106], [-5.658, 6.762, 16.106], [-9.869, -2.355, 16.106], [-2.763, 2.659, 16.106], [-4.869, -1.899, 16.106], [-8.816, -0.076, 16.106], [-11.711, 4.027, 16.106], [-4.606, 9.041, 16.106], [-6.711, 4.482, 16.106], [-1.711, 4.938, 16.106], [-3.816, 0.38, 16.106], [-5.921, -4.178, 16.106], [-6.316, 0.152, 16.106], [-9.211, 4.254, 16.106], [-11.316, -0.304, 16.106], [-4.211, 4.71, 16.106], [-8.422, -4.406, 16.106], [-1.316, 0.608, 16.106], [-7.106, 8.813, 16.106], [-7.632, 0.76, 13.881], [-10.527, 4.862, 13.881], [-3.421, 9.876, 13.881], [-5.527, 5.318, 13.881], [-9.738, -3.799, 13.881], [-2.632, 1.216, 13.881], [-4.737, -3.343, 13.881], [-5.132, 0.988, 13.875], [-8.027, 5.09, 13.875], [-10.132, 0.532, 13.875], [-3.026, 5.546, 13.875], [-7.237, -3.571, 13.875], [-9.343, -8.129, 13.875], [-5.921, 9.648, 13.875], [-6.185, -1.292, 13.875], [-9.08, 2.811, 13.875], [-11.185, -1.747, 13.875], [-4.079, 3.267, 13.875], [-8.29, -5.85, 13.875], [-1.184, -0.836, 13.875], [-6.974, 7.369, 13.875], [-3.684, -1.064, 13.875], [-6.579, 3.039, 13.875], [-8.685, -1.519, 13.875], [-1.579, 3.495, 13.875], [-5.79, -5.622, 13.875], [-11.58, 2.583, 13.875], [-4.474, 7.597, 13.875], [-5.0, -0.456, 11.642], [-7.895, 3.647, 11.642], [-10.001, -0.912, 11.642], [-2.895, 4.102, 11.642], [-7.106, -5.014, 11.642], [0.0, 0.0, 11.642], [-5.79, 8.205, 11.642], [-2.5, -0.228, 11.654], [-5.395, 3.875, 11.654], [-7.5, -0.684, 11.654], [-9.606, -5.242, 11.654], [-8.29, 7.977, 11.654], [-10.395, 3.419, 11.654], [-3.29, 8.433, 11.654], [-3.553, -2.507, 11.654], [-6.448, 1.595, 11.654], [-8.553, -2.963, 11.654], [-1.448, 2.051, 11.654], [-9.343, 5.698, 11.654], [-11.448, 1.14, 11.654], [-4.342, 6.154, 11.654], [-4.737, 10.484, 11.654], [-3.948, 1.823, 11.654], [-6.053, -2.735, 11.654], [-8.158, -7.293, 11.654], [-6.842, 5.926, 11.654], [-8.948, 1.368, 11.654], [-1.842, 6.382, 11.654], [-2.369, -1.671, 9.462], [-5.264, 2.431, 9.462], [-7.369, -2.127, 9.462], [-9.474, -6.686, 9.462], [-8.158, 6.534, 9.462], [-10.264, 1.975, 9.462], [-3.158, 6.989, 9.462], [-3.553, 11.32, 9.406], [-2.763, 2.659, 9.406], [-4.869, -1.899, 9.406], [-6.974, -6.458, 9.406], [-5.658, 6.762, 9.406], [-7.764, 2.203, 9.406], [-9.869, -2.355, 9.406], [-4.606, 9.041, 9.406], [-3.816, 0.38, 9.406], [-5.921, -4.178, 9.406], [-11.711, 4.027, 9.406], [-6.711, 4.482, 9.406], [-8.816, -0.076, 9.406], [-1.711, 4.938, 9.406], [-11.316, -0.304, 9.406], [-1.316, 0.608, 9.406], [-7.106, 8.813, 9.406], [-9.211, 4.254, 9.406], [-4.211, 4.71, 9.406], [-6.316, 0.152, 9.406], [-8.422, -4.406, 9.406], [-3.421, 9.876, 7.09], [-2.632, 1.216, 7.09], [-4.737, -3.343, 7.09], [-10.527, 4.862, 7.09], [-5.527, 5.318, 7.09], [-7.632, 0.76, 7.09], [-9.738, -3.799, 7.09], [-10.132, 0.532, 7.229], [-9.343, -8.129, 7.229], [-5.921, 9.648, 7.229], [-8.027, 5.09, 7.229], [-3.026, 5.546, 7.229], [-5.132, 0.988, 7.229], [-7.237, -3.571, 7.229], [-11.185, -1.747, 7.229], [-1.184, -0.836, 7.229], [-6.974, 7.369, 7.229], [-9.08, 2.811, 7.229], [-4.079, 3.267, 7.229], [-6.185, -1.292, 7.229], [-8.29, -5.85, 7.229], [-8.685, -1.519, 7.229], [-11.58, 2.583, 7.229], [-4.474, 7.597, 7.229], [-6.579, 3.039, 7.229], [-1.579, 3.495, 7.229], [-3.684, -1.064, 7.229], [-5.79, -5.622, 7.229]]}}], "notes_on_the_results": {"known_limit": "For monolayer PtSe₂ on Cu₃Au(111), the barriers depend on where in the sheet its HSE06 edges are lined up. If r²SCAN+rVV10's potential is read at the face that is away from the contact, in place of the innermost atoms, the electron barrier is about 0.21 eV lower, and the hole barrier as much higher, which is 12% of the sheet's gap. Which reading is the better is untested here, so that is an uncertainty, and not a correction. Both come from the same runs of our DFT code, and differ because the contact doesn't shift the potential evenly through the sheet.", "notes": ["some of the sheet's atoms lie about a bond's length from the contact's, so mixed states may lie in its gap"]}, "run_times": ["starting structure from the learned potential PET-MAD, 2 runs (179 to 207 atoms): 183 to 195 s each on 16 vCPUs (Intel Xeon).", "r²SCAN+rVV10 relaxation in our DFT code, 2 runs (179 to 207 atoms): 1,180 to 6,469 s each on 60 vCPUs (AMD EPYC, Intel Xeon).", "r²SCAN+rVV10 single point in our DFT code, 2 runs (179 to 207 atoms): 554 to 1,947 s each on 60 vCPUs (AMD EPYC, Intel Xeon).", "r²SCAN+rVV10 single points on the whole and its two parts in our DFT code, 2 runs (179 to 207 atoms): 806 to 3,271 s each on 60 vCPUs (AMD EPYC, Intel Xeon)."]}